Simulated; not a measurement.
{"formula": "FeGa2SnO6", "space_group": "P1", "property": "Mössbauer parameters", "of": {"nucleus": "119Sn"}, "method": {"name": "r²SCAN", "program": "dft", "known_error": "In our tests its isomer shifts missed 27 measured ones by 0.12 mm/s on average, and its splittings were typically a quarter off, and too large for tin(II)."}, "notes": ["The parameters are for atoms at rest. Velocities are for the γ ray of 23.87 keV. They are calculated without the U, on the structure and in the magnetic order that r²SCAN+U gave. The splitting has the sign of eQVzz, for the excited level's tabulated quadrupole moment Q of −132 mb (Stone, IAEA, INDC(NDS)-0833, 2021).", "The hyperfine field rests on the calculated magnetic order, leaves out its orbital and dipolar parts, and isn't given as a value. At Sb in Pd₂MnSb it was 15% too large (Phys. Rev. C 13, OSTI 7362589).", "The isomer shift is against CaSnO₃ or SnO₂, from the density at the nucleus by a straight line that is fitted to the measured shifts of 27 sites. How well it ranks similar crystals hasn't been tested.", "Spin–orbit coupling is left out, which can move the gradients at and beside Sn. In our tests it moved some heavy elements' by next to nothing, and Bi's in Bi₂Se₃ by over half.", "The gradients are those of the magnetic state, whose order, uneven filling of the orbitals or slight distortion can give a site a gradient or an asymmetry that the structure's symmetry forbids.", "The remaining notes are on the crystal's structure and ground state.", "In our tests on oxides, the gap in r²SCAN with a U missed measured ones by 0.5 eV on average, and was about as often too wide as too narrow.", "r²SCAN+U can choose the wrong magnetic order, or give one to a crystal that really has none."], "caution": "Some of these results are doubtful; see the notes after them.", "values": {"sites": {"Sn": {"isomer_shift_mm_per_s": 0.29, "quadrupole_splitting_mm_per_s": -0.36, "Vzz_1e21_V_per_m2": 4.29, "asymmetry": 0.24, "Vzz_axis": "at 70° to its shortest bond (to O)", "contact_hyperfine_field_T": null}}}, "structure": {"cell": {"a": 5.134, "b": 5.171, "c": 5.454, "alpha": 117.47, "beta": 90.78, "gamma": 119.6}, "sites": [["Fe", "1a", 0, 0, 0], ["Ga", "1a", 0.2194, 0.4337, 0.6461], ["Ga", "1a", 0.7201, 0.4366, 0.1453], ["Sn", "1a", 0.5096, 0.0122, 0.5159], ["O", "1a", 0.1001, 0.5277, 0.3406], ["O", "1a", 0.3372, 0.2508, 0.8301], ["O", "1a", 0.4271, 0.24, 0.3302], ["O", "1a", 0.5888, 0.9072, 0.8305], ["O", "1a", 0.8188, 0.9097, 0.3389], ["O", "1a", 0.9246, 0.4998, 0.8301]], "relaxed_in": "r²SCAN+U (U = 2.5 eV on Fe)", "starting_structure": "a calculated one from the Alexandria database"}, "ground_state": {"method": "r²SCAN+U", "program": "dft", "energy_above_hull_meV_per_atom": 63, "magnetic_order": "ferromagnetic", "kind_of_order_is_decided_in_this_method": false}, "notes_on_the_results": {"notes": ["At Sn the calculation gives a contact hyperfine field of +2.5 T, counted as positive along the crystal's net spin moment.", "By Löwdin's projections, Sn's valence shell holds 0.82 s and 1.43 p electrons, of which the p orbital along the axis of Vzz holds 0.47 electrons, and the two across it 0.48 each on average. These counts move charge from anions to cations, so they compare only between sites with like neighbours, and to about 0.03 electron. In our tests an imbalance of under 0.2 electron followed the gradient poorly. In a few test crystals an s electron was worth about +3.6 mm/s of shift, and a p electron −0.4.", "By the DFT code in r²SCAN the crystal is a metal, with moments of up to 3.40 μB, so these values are of another state than the DFT code's in r²SCAN+U.", "The remaining notes are on the crystal's structure and ground state.", "The magnetic order is undecided, since the lowest states are too close to rank with confidence.", "The gap depends on the order: in r²SCAN+U and on the same k-points, another state, with opposed spins and no net moment, has a gap that is 0.07 eV wider.", "The electrons with a U may settle in several states, and this is the lowest that a search found in this cell."]}, "run_times": {"this_property": ["r²SCAN single point (10 atoms, 100 k-points, spin-polarised): 63 s on 4 vCPUs (AMD EPYC).", "r²SCAN single point, 2 runs (10 atoms, 900 k-points, spin-polarised): 2.1 to 2.8 min each on 16 vCPUs (AMD EPYC).", "r²SCAN single point with electric field gradients, 2 runs (10 atoms, spin-polarised): 3.3 min (1,872 k-points) and 8.2 min (3,840 k-points) on 16 vCPUs (AMD EPYC).", "Together these used 4.4 vCPU-hours."]}}